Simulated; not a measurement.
{"material": "amorphous Tb₂O₃ on GaN", "family": "amorphous insulators on GaN and silicon carbide", "design": {"channel": "GaN", "host": "Tb", "guest": null, "share": 0.5, "nitrogen": 0}, "what": "one cell of amorphous Tb₂O₃", "formula": "Tb38O57", "method": "Quenched from the melt with the learned potential PET-MAD, which also gave the vibrations, and relaxed with its cell in r²SCAN (our DFT code). The gap with vibrations is from one snapshot, so its difference from the gap at rest is noisy. A gap is at Γ. It passes over one filled level for every 20 anions, and up to as many empty ones that are spread over fewer than ten atoms. The optical permittivity is from r²SCAN in VASP.", "check_against_measurements": {"summary": "Barriers for holes were compared with 18 photoemission values from three groups, mostly of simple oxides on GaN. A change of insulator within one group's values was 0.63 eV off, against 1.03 eV for predicting no change, but among the metal oxides alone it was hardly better than predicting no change. Barriers for electrons failed the same check (1.6 eV off, no better than no change), and oxynitrides, the interface's own dipole and the other properties are unchecked.", "properties": {"barrier for holes": {"bar": "missed, with an error in a change of 0.63 eV, where 0.5 was allowed and predicting no change gives 1.03", "least_change_taken_as_resolved": "0.65 eV"}}, "failed": {"barrier for electrons": "an error in a change of 1.63 eV, against a bar of 0.50 and 1.60 for predicting no change"}}, "known_limit": "Against 12 measured cases on GaN and SiC, ten of this method's conduction edges were within about 0.8 eV, as often high as low. MgO's was about 3 eV too low, and that of an oxide of Al and Ti 1.5 eV too high. So a change in the barrier for electrons between insulators was no better than predicting none. Where our DFT code holds a lanthanide's 4f shell in the core, it uses pslibrary's PAW files with an added f projector. That projector was set by agreement with VASP, so a repeat in VASP isn't wholly independent.", "caveats": ["The learned potential treated Tb as Y. DFT has Tb with its 4f shell in the core, so the edges leave out any 4f levels.", "By our own rule, a cell is partly crystallised if its cations' strongest Bragg peak is over half a perfect crystal's. Glassy ones have 0.15 to 0.4 of it, and some lie between.", "The hybrid's gaps of these glasses can miss those of real films by about 2 eV either way. Silica's is 9.9 eV against a measured 8.9 (Afanas'ev and Stesmans, 2000), and MgO's barriers on GaN are 2.3 eV for holes and 0.1 for electrons, against a measured 1.2 and 2.8 (Supardan and colleagues, 2019)."], "quench_ps": 13.8, "partly_crystallised": false, "density_g_cm3": 7.651, "optical_permittivity_zz": 3.733, "gap_ev": {"r2scan": 3.498, "hse06": 4.477, "dielectric_dependent_pbe0": 5.366, "dielectric_dependent_pbe0_with_vibrations": 4.955}, "cations": {"Tb": {"anions_around": 5.868, "median_bond_angstrom": 2.283}}, "largest_force_left_ev_angstrom": 0.034, "structure_from_learned_potential": {"lattice_angstrom": [[11.427, 0.0, 0.0], [0.0, 11.427, 0.0], [0.0, 0.0, 11.427]], "sites_fractional": [["O", 0.4144, 0.2465, 0.9809], ["O", 0.5047, 0.6865, 0.1927], ["Tb", 0.4527, 0.8839, 0.1522], ["Tb", 0.9546, 0.1762, 0.386], ["Tb", 0.2527, 0.0533, 0.5489], ["O", 0.5855, 0.9153, 0.8121], ["Tb", 0.654, 0.7431, 0.8184], ["O", 0.7158, 0.5447, 0.246], ["Tb", 0.3453, 0.5804, 0.783], ["Tb", 0.42, 0.7937, 0.5756], ["Tb", 0.8727, 0.2996, 0.0557], ["Tb", 0.0763, 0.511, 0.9112], ["O", 0.4573, 0.421, 0.186], ["O", 0.4625, 0.5032, 0.9316], ["Tb", 0.8804, 0.4943, 0.3527], ["Tb", 0.7297, 0.0198, 0.8724], ["Tb", 0.3632, 0.2429, 0.2673], ["O", 0.9932, 0.5907, 0.4966], ["O", 0.2675, 0.6858, 0.6223], ["O", 0.6665, 0.3773, 0.7295], ["O", 0.4394, 0.4497, 0.6762], ["Tb", 0.6574, 0.3332, 0.3383], ["Tb", 0.9191, 0.8648, 0.3581], ["O", 0.125, 0.09, 0.4048], ["O", 0.686, 0.3643, 0.0035], ["Tb", 0.7451, 0.9702, 0.1547], ["O", 0.8418, 0.3041, 0.2528], ["O", 0.8, 0.842, 0.7206], ["Tb", 0.4174, 0.5445, 0.3326], ["O", 0.0244, 0.2979, 0.9099], ["O", 0.5773, 0.9903, 0.0556], ["Tb", 0.1534, 0.7099, 0.4704], ["Tb", 0.0129, 0.4099, 0.5868], ["Tb", 0.9902, 0.9211, 0.0179], ["Tb", 0.7233, 0.935, 0.5755], ["O", 0.5177, 0.4144, 0.4458], ["Tb", 0.528, 0.0618, 0.3884], ["O", 0.5191, 0.664, 0.4599], ["O", 0.0418, 0.8256, 0.6045], ["Tb", 0.4689, 0.0409, 0.7443], ["Tb", 0.2054, 0.9616, 0.2871], ["Tb", 0.3205, 0.4016, 0.0361], ["Tb", 0.7828, 0.4826, 0.8461], ["O", 0.2938, 0.3909, 0.3761], ["O", 0.8097, 0.8863, 0.9944], ["O", 0.9374, 0.004, 0.2159], ["O", 0.1889, 0.6676, 0.8563], ["O", 0.8797, 0.0063, 0.4802], ["O", 0.1315, 0.1019, 0.6806], ["O", 0.7799, 0.1302, 0.0327], ["O", 0.0148, 0.7405, 0.0365], ["O", 0.0344, 0.9433, 0.8398], ["O", 0.8024, 0.7919, 0.2246], ["Tb", 0.8903, 0.6895, 0.6325], ["Tb", 0.178, 0.2501, 0.7946], ["O", 0.991, 0.5788, 0.2285], ["O", 0.7325, 0.6088, 0.7072], ["Tb", 0.5855, 0.5273, 0.0796], ["O", 0.708, 0.6271, 0.9641], ["O", 0.0897, 0.8082, 0.314], ["O", 0.38, 0.0351, 0.2515], ["O", 0.3209, 0.9256, 0.6996], ["Tb", 0.7487, 0.2492, 0.6116], ["O", 0.6732, 0.1739, 0.4564], ["O", 0.7614, 0.4224, 0.495], ["O", 0.2586, 0.8574, 0.1284], ["O", 0.3785, 0.1675, 0.4559], ["O", 0.7851, 0.0788, 0.6994], ["O", 0.9325, 0.2329, 0.5766], ["O", 0.2448, 0.4209, 0.8599], ["O", 0.5915, 0.1569, 0.843], ["O", 0.1806, 0.5232, 0.0846], ["O", 0.7817, 0.769, 0.4763], ["O", 0.501, 0.6867, 0.7173], ["Tb", 0.651, 0.7227, 0.3255], ["Tb", 0.5972, 0.5243, 0.5937], ["O", 0.5599, 0.1988, 0.2414], ["O", 0.216, 0.2913, 0.166], ["O", 0.2833, 0.8821, 0.4496], ["Tb", 0.1442, 0.438, 0.2664], ["O", 0.2382, 0.613, 0.3224], ["Tb", 0.5819, 0.1887, 0.0459], ["Tb", 0.8595, 0.6528, 0.0978], ["Tb", 0.353, 0.3358, 0.5507], ["Tb", 0.9685, 0.019, 0.6642], ["O", 0.0212, 0.3645, 0.3937], ["O", 0.3712, 0.2071, 0.7113], ["O", 0.6022, 0.9105, 0.2932], ["O", 0.1799, 0.356, 0.6344], ["Tb", 0.1556, 0.6968, 0.1589], ["O", 0.5308, 0.9664, 0.5646], ["O", 0.954, 0.5228, 0.7462], ["Tb", 0.4979, 0.3287, 0.8196], ["Tb", 0.1665, 0.8231, 0.7569], ["O", 0.904, 0.4876, 0.0013]]}, "structure_after_r2scan": {"lattice_angstrom": [[11.816, -0.011, 0.25], [-0.011, 11.212, 0.071], [0.25, 0.071, 11.393]], "sites_fractional": [["O", 0.428, 0.253, 0.9992], ["O", 0.517, 0.6866, 0.1934], ["Tb", 0.4663, 0.8824, 0.1505], ["Tb", 0.9558, 0.1691, 0.3771], ["Tb", 0.2483, 0.0506, 0.5471], ["O", 0.5578, 0.9, 0.8467], ["Tb", 0.6318, 0.7278, 0.8156], ["O", 0.7095, 0.534, 0.2521], ["Tb", 0.3409, 0.58, 0.7806], ["Tb", 0.4139, 0.7911, 0.5693], ["Tb", 0.8751, 0.3031, 0.0575], ["Tb", 0.0772, 0.4965, 0.9083], ["O", 0.4563, 0.427, 0.1866], ["O", 0.4677, 0.5161, 0.9305], ["Tb", 0.8831, 0.4969, 0.3464], ["Tb", 0.7167, 0.9991, 0.874], ["Tb", 0.3764, 0.2481, 0.2657], ["O", 0.9922, 0.5902, 0.4925], ["O", 0.2628, 0.6816, 0.6198], ["O", 0.659, 0.3742, 0.7332], ["O", 0.4378, 0.4458, 0.6754], ["Tb", 0.6631, 0.3376, 0.3387], ["Tb", 0.9247, 0.8578, 0.3501], ["O", 0.1244, 0.0865, 0.4047], ["O", 0.6968, 0.3648, 0.0092], ["Tb", 0.7453, 0.977, 0.1664], ["O", 0.8477, 0.3055, 0.2524], ["O", 0.7724, 0.8381, 0.7248], ["Tb", 0.4155, 0.5499, 0.3328], ["O", 0.0338, 0.2924, 0.9216], ["O", 0.5954, 0.9961, 0.0599], ["Tb", 0.1523, 0.7103, 0.4685], ["Tb", 0.0158, 0.4045, 0.5839], ["Tb", 0.9716, 0.9653, 0.0111], ["Tb", 0.7228, 0.9359, 0.5677], ["O", 0.5137, 0.4095, 0.4422], ["Tb", 0.5289, 0.0625, 0.3932], ["O", 0.5163, 0.6623, 0.4579], ["O", 0.0374, 0.8244, 0.6058], ["Tb", 0.4631, 0.0277, 0.7497], ["Tb", 0.2198, 0.9643, 0.2828], ["Tb", 0.3259, 0.4118, 0.0388], ["Tb", 0.7818, 0.4794, 0.845], ["O", 0.294, 0.3931, 0.3795], ["O", 0.8104, 0.8794, 0.0038], ["O", 0.9294, 0.0192, 0.2234], ["O", 0.1802, 0.6625, 0.8572], ["O", 0.8823, 0.0001, 0.4763], ["O", 0.1274, 0.1072, 0.6762], ["O", 0.7996, 0.123, 0.0192], ["O", 0.0215, 0.7868, 0.0458], ["O", 0.0206, 0.9506, 0.8304], ["O", 0.8016, 0.7947, 0.2263], ["Tb", 0.8837, 0.6873, 0.6309], ["Tb", 0.1824, 0.2418, 0.7975], ["O", 0.9843, 0.6013, 0.2224], ["O", 0.7279, 0.6012, 0.7029], ["Tb", 0.5916, 0.53, 0.0819], ["O", 0.7127, 0.6289, 0.9598], ["O", 0.0985, 0.8157, 0.312], ["O", 0.3934, 0.0373, 0.2517], ["O", 0.3111, 0.9221, 0.6999], ["Tb", 0.7459, 0.247, 0.613], ["O", 0.6753, 0.1642, 0.4611], ["O", 0.7557, 0.4204, 0.4928], ["O", 0.2827, 0.8522, 0.1311], ["O", 0.378, 0.1658, 0.4583], ["O", 0.7811, 0.0722, 0.6991], ["O", 0.9287, 0.2286, 0.5763], ["O", 0.2568, 0.4123, 0.8632], ["O", 0.5863, 0.1492, 0.8407], ["O", 0.1716, 0.5208, 0.0816], ["O", 0.784, 0.7626, 0.4754], ["O", 0.4945, 0.6805, 0.705], ["Tb", 0.6548, 0.7164, 0.3278], ["Tb", 0.5948, 0.5204, 0.5912], ["O", 0.5725, 0.1984, 0.2426], ["O", 0.2293, 0.2908, 0.1711], ["O", 0.2852, 0.8798, 0.4459], ["Tb", 0.1507, 0.4383, 0.2689], ["O", 0.2378, 0.6149, 0.3147], ["Tb", 0.5934, 0.1934, 0.0441], ["Tb", 0.8671, 0.6807, 0.0789], ["Tb", 0.3504, 0.3361, 0.5529], ["Tb", 0.9648, 0.0274, 0.656], ["O", 0.0195, 0.364, 0.3889], ["O", 0.3661, 0.2009, 0.7205], ["O", 0.6028, 0.9081, 0.2992], ["O", 0.1784, 0.3608, 0.6428], ["Tb", 0.1534, 0.7059, 0.1489], ["O", 0.5316, 0.9605, 0.5738], ["O", 0.9493, 0.5163, 0.7418], ["Tb", 0.4907, 0.3231, 0.8196], ["Tb", 0.1536, 0.8232, 0.7579], ["O", 0.9066, 0.4965, 0.9966]]}, "run_times": ["r²SCAN and HSE06 on the channel's crystal in our DFT code (4 atoms): 11 s on 16 vCPUs (Intel Xeon).", "melt, quench and vibrations of the glass with PET-MAD, 6 runs (95 atoms): 2,027 to 2,539 s each on 4 vCPUs (AMD EPYC).", "r²SCAN relaxation of the glass in our DFT code, 6 runs (95 atoms): 109 to 561 s each on 16 vCPUs (AMD EPYC, Intel Xeon).", "levels of the glass in our DFT code, once with HSE06 and twice with dielectric-dependent PBE0, 6 runs (95 atoms): 208 to 405 s each on 16 vCPUs (AMD EPYC).", "melt and quench of the insulator on the channel with PET-MAD, 10 runs (277 atoms): 827 to 2,164 s each on 16 vCPUs (AMD EPYC, Intel Xeon).", "r²SCAN relaxation of the stack in our DFT code, 10 runs (367 atoms): 367 to 754 s each on 16 vCPUs (AMD EPYC, Intel Xeon)."]}